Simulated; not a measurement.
{"formula": "AcNiGa2", "space_group": "Cmmm", "property": "electric field gradients and quadrupole couplings", "method": {"name": "r²SCAN", "program": "our DFT code", "known_error": "In our tests on 74 crystals, 83 quadrupole couplings of various elements lay typically 10% from the measured ones, and within 25% four times in five, though small ones can be far off."}, "notes": ["The gradients are for atoms at rest. Vzz is the tensor's principal value of largest size. A coupling is the size of eQVzz/h, for the isotope's tabulated quadrupole moment Q (Stone, IAEA, INDC(NDS)-0833, 2021). A site's number counts its element's sites in the structure's order.", "The gradient at Ni is less sure than the known error says. In our repeats of gradients over 0.3 × 10²¹ V/m² that passed our other checks, our DFT code's and VASP's sizes differed by over a quarter at 17 of 48 sites of Ni and 12 of 44 of Ir, against 4% of all others.", "We haven't compared a gradient at Ac with measurement, so the known error doesn't cover it.", "The values leave out spin–orbit coupling."], "caution": "Some of these results are doubtful; see the notes after them.", "values": {"sites": {"Ac": {"Vzz_1e21_V_per_m2": -7.62, "asymmetry": 0.73}, "Ni": {"Vzz_1e21_V_per_m2": -3.76, "asymmetry": 0.36, "isotope": "61Ni", "quadrupole_coupling_size_MHz": 14.7, "highest_NQR_line_MHz": 7.52}, "Ga1": {"Vzz_1e21_V_per_m2": 8.76, "asymmetry": 0.49, "Vzz_axis": "along a", "isotope": "69Ga", "quadrupole_coupling_size_MHz": 36.2, "highest_NQR_line_MHz": 18.8}, "Ga2": {"Vzz_1e21_V_per_m2": 9.95, "asymmetry": 0.32, "Vzz_axis": "along c", "isotope": "69Ga", "quadrupole_coupling_size_MHz": 41.1, "highest_NQR_line_MHz": 20.9}, "Ga3": {"Vzz_1e21_V_per_m2": -4.62, "asymmetry": 0.73, "Vzz_axis": "along b (towards a neighbouring Ni)", "isotope": "69Ga", "quadrupole_coupling_size_MHz": 19.1, "highest_NQR_line_MHz": 10.4}}}, "structure": {"cell": {"a": 4.312, "b": 17.885, "c": 4.382}, "sites": [["Ac", "4i", 0, 0.3585, 0], ["Ni", "4j", 0, 0.0691, 0.5], ["Ga", "2a", 0, 0, 0], ["Ga", "2c", 0.5, 0, 0.5], ["Ga", "4j", 0, 0.2091, 0.5]], "relaxed_in": "r²SCAN", "starting_structure": "a calculated one from the Alexandria database"}, "ground_state": {"method": "r²SCAN", "program": "our DFT code", "energy_above_hull_meV_per_atom": 14, "magnetic_order": "none"}, "notes_on_the_results": {"notes": ["By Löwdin's projections, Ga1's p orbital along the axis of Vzz holds 0.62 electrons, and the two across it 0.80 each on average; Ga2's p orbital along the axis of Vzz holds 0.62 electrons, and the two across it 0.82 each on average; Ga3's p orbital along the axis of Vzz holds 0.81 electrons, and the two across it 0.72 each on average. These counts move charge from anions to cations, so they compare only between sites with like neighbours, and to about 0.03 electron. In our tests such counts followed large changes of a gradient, but not always those of about 10%.", "At Ac and Ni, a coarser mesh of k-points may change the gradient by up to a quarter, or by 0.04 × 10²¹ V/m² where it is small.", "The remaining notes are on the crystal's structure and ground state.", "Learned potentials relaxed some other structures of this formula and put them higher, and DFT didn't calculate them, so one may still be lower."]}, "run_times": {"this_property": ["Our DFT code, r²SCAN single point with electric field gradients, 2 runs (8 atoms): 9 s (1,200 k-points) and 37 s (2,560 k-points) on 16 vCPUs.", "Our DFT code, r²SCAN single point (8 atoms, 540 k-points): 1.7 min on 4 vCPUs (Intel Xeon).", "Together these used 19 vCPU-minutes."]}}